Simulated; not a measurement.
{"kind": "the pinning of a ferroelectric domain wall by a point defect", "material": "Hf₀.₅Zr₀.₅O₂ (ordered, in planes that alternate along c)", "phase": "the polar orthorhombic phase (Pca2₁), with its long axis a, its polar and spacer layers of oxygen stacked along b, and its polar axis c. Its non-polar parent is taken as the cubic fluorite", "condition": "on its own relaxed lattice", "wall": "180° wall on (110), with the tetragonal pattern reversed and the polar layers in register", "domains": "B is A under the operation (a,b,−c) about a cation's site of the cubic fluorite. The tetragonal pattern is the oxygen columns' alternating shift along a.", "route": "As the wall moves, the threefold oxygens pass through the cations' plane, into the next tetrahedron along c.", "defect": "Y in place of Hf paired with a vacancy of O, with a charge of +1", "site": "at (0, 0, 0) and (0.25, −0.25, −0.25) of the non-polar parent's cell. The oxygen's site has 3 cation neighbours in A and 3 in B", "method": "Plane-wave PAW DFT at 0 K, with no applied field and no zero-point energy, in our DFT code, whose builds are named with the runs below. The main method is r²SCAN+rVV10, on whose forces the structures were relaxed. The periodic cell has 216 sites and two walls, and is 33 Å long. Its vectors are held at the clean cell's, midway through a step. The defect repeats every 8.9 Å along the wall, one to 74 Å², and every energy is for that area. A uniform background balances its charge, with no correction. Its images make a charged sheet, whose field can attract a wall that is more polarisable than a domain. One wall was put at 4 places, 3.6 Å apart. At each, the defect began on its own site, wherever the switching had carried that, and its diffusion wasn't searched. Deep in a domain the defect lies 10.0 Å or more from either wall. Each time DFT relaxed it, the learned potential PET-MAD then relaxed 11 shaken copies, and DFT tried the lowest other forms that it found, and those from the wall's other places, if any. PET-MAD also relaxed up to 26 starts each time with one nearby oxygen moved by about 1 Å. DFT tried up to three low forms from those, and any like forms from the other places, short of a hop, which lowered none of the structures. Switching carries one part of the defect along, and a wall that leaves it behind wasn't calculated. A wall's stated distance leaves out any slide or lean of under a fifth of a step. At its lowest place, the host's moves and any empty site count from a clean cell whose wall lies only about there, which can shift them by 0.1 Å or more. A climbing elastic band joins each place to the next. It began on the clean wall's path, and on another too where PET-MAD found a lower one from other orders of the moving rows. The values in r²SCAN, PBEsol, LDA and HSE06 are single points on the main method's structures, stretched to each one's own lattice, which tend to agree better than separate relaxations would. Our DFT code's energies are on a shifted 2×2×1 k-mesh, at a cutoff of 540 eV (510 in HSE06). Its search for lower electronic states was on for each of those points, which were closed shells, without spin.", "numerical_checks": "For 55 cases in AlN, GaN and ZnO, a cell of 1.5 or 2 times the area, with longer columns, changed 54 bindings by 0.012 eV on average (7% of their mean size, and 0.15 eV at most, though some under 0.04 eV rose by half or more), and one by 0.22 eV, or 46% (GaN's N vacancy with a charge of +3, which took another form in the wider cell). But the barrier through the defect, less the clean wall's, fell in 46 of the 47 that have one, on average by about 100% of its mean size, and in nine enough to change its sign. For three defects in PbTiO₃, at 2.25 times the area, those two changes were 27% and 87%. For six at HfO₂'s Pbca wall, at twice the area, they were 7% and 104%, and for a charged vacancy the second changed sign. At another of HfO₂'s (010) walls three bindings fell by 8 to 38%, most for a charged vacancy that had held the wall partway through a step. So barriers, and such bindings, hold only for the cell that is named. Other walls of fluorites, and the niobates, hadn't been compared so. In 16 cases VASP's bindings on the same structures differed by 4% on average. Three times as many shaken copies changed none of 15 defects in AlN, HfO₂ and PbTiO₃ by over 1 meV, but shakes can miss a lower form altogether. Only fluorites can have had such starts, and the method says if they did. ", "series": ["The 180° wall on (110), with the tetragonal pattern reversed and the polar layers in register, moving so that the threefold oxygens pass through the cations' plane, into the next tetrahedron along c, in Hf₀.₅Zr₀.₅O₂ (ordered, in planes that alternate along c), on its own relaxed lattice, with a defect at (0, 0, 0) and (0.25, −0.25, −0.25) of the non-polar parent's cell, in a supercell of 216 sites, changing the defect", "The 180° wall on (110), with the tetragonal pattern reversed and the polar layers in register, moving so that the threefold oxygens pass through the cations' plane, into the next tetrahedron along c, with Y in place of a cation paired with a vacancy of O, with a charge of +1, at (0, 0, 0) and (0.25, −0.25, −0.25) of the non-polar parent's cell, in a supercell of 216 sites, changing the crystal"], "lab_check": "No measured wall energy, barrier or binding energy was found for HfO₂ or ZrO₂, so these values are unchecked. Of the first twelve 180° walls calculated in Hf₀.₅Zr₀.₅O₂, the main method's lowest is the one that is locally Pbca, which is the one that has been imaged (PMC8814215). That is a weak test, since earlier calculations agree. A preprint's line scans find more La at two of HfO₂'s walls than in the domains (arXiv:2603.15041), and our mark, set beforehand, was that La paired with a vacancy binds by over 0.05 eV at more than half of the walls. It does so at four of the six that were calculated, one of them by only 0.07 eV, and the other two give no binding, since the vacancy hops. That too is weak, as it tests only a sign, and our rule for telling a hop was settled after those runs.", "doubts": ["Some of these results are doubtful; see the notes after them."], "frame": "The wall lies in the xy plane, with the domain A above it and B below, and a step moves it upwards, so that B grows. From the non-polar parent, A's cations are shifted against its anions towards +x, and B's towards −x, and at a 90° wall both towards +z as well. A row is a line of atoms along x.", "meanings": "The binding energy is how far the lowest of the wall's places lies below the defect deep in the domain that it prefers. It's about zero or negative for a defect that repels the wall. It's counted from the named site, and another may be far lower even in a domain. The highest climb is the largest rise from any place to a later one as the wall passes, where steps beyond those calculated are taken to have the clean barrier.", "binding_energy_eV": {"r²SCAN+rVV10": 0.692, "r²SCAN": 0.707, "PBEsol": 0.651, "LDA": 0.671, "HSE06": 0.743}, "energy_deep_in_B_less_that_deep_in_A_eV": {"r²SCAN+rVV10": 0.117, "r²SCAN": 0.102, "PBEsol": 0.097, "LDA": 0.119, "HSE06": 0.114}, "clean_wall's_barrier_eV": {"r²SCAN+rVV10": 0.245, "r²SCAN": 0.262, "PBEsol": 0.256, "LDA": 0.257, "HSE06": 0.283}, "highest_climb_to_pass_the_defect_upwards_and_downwards_eV": {"r²SCAN+rVV10": [1.338, 1.07], "r²SCAN": [1.341, 1.082], "PBEsol": [1.258, 1.029], "LDA": [1.304, 1.072], "HSE06": [1.42, 1.154]}, "agreement": "The methods agree on the sign of the defect's binding energy to the wall, and span 12% of the largest value. The methods agree on the sign of the highest climb to pass the defect, in the harder direction, less the clean wall's barrier, and span 12% of the largest value.", "as_the_wall_passes": {"states": ["defect deep in A", "wall 6.4 Å below the pair's middle", "top of band 1", "wall 2.8 Å below the pair's middle, in a changed form", "top of band 2", "wall 1.1 Å below the pair's middle", "top of band 3", "wall 4.5 Å above the pair's middle", "defect deep in B"], "energies_eV": {"r²SCAN+rVV10": [0.0, -0.033, 0.378, -0.106, 0.269, -0.692, 0.646, 0.45, 0.117], "r²SCAN": [0.0, -0.043, 0.375, -0.15, 0.264, -0.707, 0.634, 0.431, 0.102], "PBEsol": [0.0, -0.032, 0.378, -0.1, 0.23, -0.651, 0.607, 0.408, 0.097], "LDA": [0.0, -0.019, 0.4, -0.061, 0.236, -0.671, 0.633, 0.432, 0.119], "HSE06": [0.0, -0.045, 0.411, -0.188, 0.263, -0.743, 0.678, 0.45, 0.114]}}, "in_r²SCAN+rVV10": {"clean_wall_energy_mJ_per_m2": 163, "single_domain": {"lattice_Å": {"a": 5.251, "b": 5.039, "c": 5.063}, "change_of_polarisation_as_the_wall_passes_by_Berry_phases_µC_per_cm2": 134.4}, "deep_in_A": {"Y in place of Hf": {"distances_to_the_nearest_counter_ions_Å": [2.13, 2.2, 2.25, 2.25, 2.25, 2.29, 2.84, 3.47], "Bader_charge": 2.23}, "a vacancy of O": {"distances_of_the_nearest_counter_ions_from_the_empty_site_Å": [2.24, 2.27, 2.39, 3.29]}, "from_the_first_part_to_the_second_Å": [-1.91, 1.14, -0.26], "furthest_move_of_a_host_atom": "O, by 0.45 Å"}, "deep_in_B": {"Y in place of Hf": {"distances_to_the_nearest_counter_ions_Å": [2.18, 2.22, 2.25, 2.28, 2.32, 2.32, 2.32, 3.19], "Bader_charge": 2.25}, "a vacancy of O": {"distances_of_the_nearest_counter_ions_from_the_empty_site_Å": [2.31, 2.36, 2.38, 3.27]}, "from_the_first_part_to_the_second_Å": [-3.24, 1.07, -0.31], "furthest_move_of_a_host_atom": "O, by 0.34 Å"}, "at_the_lowest_of_the_wall's_places": {"Y in place of Hf": {"distances_to_the_nearest_counter_ions_Å": [2.15, 2.2, 2.21, 2.28, 2.3, 2.35, 2.78, 2.78], "Bader_charge": 2.24}, "a vacancy of O": {"distances_of_the_nearest_counter_ions_from_the_empty_site_Å": [2.2, 2.24, 2.69, 3.08]}, "from_the_first_part_to_the_second_Å": [-2.51, 0.96, -0.17], "furthest_move_of_a_host_atom": "O, by 0.59 Å"}}, "from_the_last_filled_level_to_the_first_empty_one_on_the_k-mesh_deep_in_A_deep_in_B_and_at_the_lowest_place_eV": {"about": "The charged sheet bends the bands across this cell, which can narrow these by 1 eV or more, and in a squat cell its images can widen them. So they're neither the crystal's gap nor a lone defect's level.", "r²SCAN+rVV10": [3.84, 3.81, 4.24], "HSE06": [4.91, 4.88, 5.31], "with_the_walls_and_no_defect": {"r²SCAN+rVV10": 4.6, "HSE06": 5.71}}, "structure_in_r²SCAN+rVV10": {"about": "The atoms within 3.9 Å of the first-named part of the defect at the lowest of the wall's places, in Å from it.", "atoms": ["Y 0.000 0.000 0.000", "O -1.049 0.761 -1.709", "O 0.427 2.053 0.663", "O 1.107 -1.900 -0.215", "O -1.483 -1.729 -0.131", "O 1.065 -0.223 2.029", "O -1.532 0.132 1.774", "O 2.620 0.920 -0.130", "O 1.509 -0.201 -2.328", "Zr 2.231 1.719 1.769", "Zr 2.292 -1.857 1.616", "O -0.838 -1.707 -2.954", "Hf -0.185 -3.513 -0.001", "Hf -0.216 0.124 -3.601", "Zr 2.457 1.713 -2.023", "Zr -2.756 -1.770 1.563", "Hf -0.266 0.298 3.616", "O 0.532 -3.077 1.929", "Zr 2.340 -2.088 -1.919", "Zr -2.846 1.734 1.867", "Hf -0.192 3.818 0.012", "Zr -2.701 -2.026 -1.887"]}, "notes_on_the_results": {"doubts": ["In 1 of the 6 relaxed structures, which are marked below, a host atom lies over 1 Å from its place in the clean cell, so the defect has changed its form there. Any value that rests on them includes that change, which in so narrow a cell can take in a whole layer of oxygen. Such a layer can be half reversed, so the wall's stated distances are then only nominal, a lower form at one place may have been refused as another's, and one step's barrier isn't like for like with other defects'.", "At 1 of its places the flat wall was no minimum, and all or part of it moved with no barrier.", "The clean barrier in this cell is 20% above that of the same wall in its narrowest cell, for equal areas.", "At its lowest place the wall is partway through a step. Holding it there costs more for a larger area, so the binding depends on the defects' spacing."]}, "run_times": ["r²SCAN+rVV10 relaxation of the unit cell in our DFT code, with starts or steps proposed by the learned potential PET-MAD, and its Berry phases (12 atoms): 55 s on 8 vCPUs (AMD EPYC).", "r²SCAN+rVV10 relaxations and elastic bands of a clean wall in our DFT code, with starts or steps proposed by the learned potential PET-MAD and a rough term for long-range fields (108 atoms): 1,569 s on 16 vCPUs (AMD EPYC).", "r²SCAN+rVV10 single points in our DFT code, with a search for lower electronic states, 3 runs (108 to 216 atoms): 423 to 2,433 s each on 16 vCPUs (AMD EPYC).", "r²SCAN+rVV10 relaxations and elastic bands of the clean wall in the defect's cell, in our DFT code, with starts or steps proposed by the learned potential PET-MAD (216 atoms): 3,221 s on 32 vCPUs (AMD EPYC).", "r²SCAN+rVV10 relaxations of the defect with the wall at one place, in our DFT code, with starts or steps proposed by the learned potential PET-MAD, 6 runs (215 atoms): 409 to 1,803 s each on 16 vCPUs (AMD EPYC, Intel Xeon).", "r²SCAN+rVV10 relaxations in our DFT code, where the defect's forms at the wall's places differed, from each other's, 2 runs (215 atoms): 852 to 4,305 s each on 16 vCPUs (AMD EPYC, Intel Xeon).", "a search by the learned potential PET-MAD for forms of the defect with one anion moved far, and r²SCAN+rVV10 relaxations in our DFT code of any low ones, 6 runs (215 atoms): 324 to 1,668 s each on 16 vCPUs (AMD EPYC, Intel Xeon).", "r²SCAN+rVV10 elastic bands of one step of the wall, in our DFT code, with starts or steps proposed by the learned potential PET-MAD, 3 runs (215 atoms): 2,409 to 4,919 s each on 16 vCPUs (AMD EPYC, Intel Xeon).", "r²SCAN relaxation of the unit cell in our DFT code, with starts or steps proposed by the learned potential PET-MAD, and its Berry phases (12 atoms): 61 s on 8 vCPUs (AMD EPYC).", "r²SCAN single points in our DFT code, with a search for lower electronic states, 2 runs (215 to 216 atoms): 948 to 3,417 s each on 16 vCPUs (AMD EPYC, Intel Xeon).", "PBEsol relaxation of the unit cell in our DFT code, with starts or steps proposed by the learned potential PET-MAD, and its Berry phases (12 atoms): 62 s on 8 vCPUs (AMD EPYC).", "PBEsol single points in our DFT code, with a search for lower electronic states, 2 runs (215 to 216 atoms): 627 to 989 s each on 16 vCPUs (AMD EPYC, Intel Xeon).", "LDA relaxation of the unit cell in our DFT code, with starts or steps proposed by the learned potential PET-MAD, and its Berry phases (12 atoms): 55 s on 8 vCPUs (AMD EPYC).", "LDA single points in our DFT code, with a search for lower electronic states, 2 runs (215 to 216 atoms): 319 to 667 s each on 16 vCPUs (AMD EPYC, Intel Xeon).", "HSE06 relaxation of the unit cell in our DFT code, with starts or steps proposed by the learned potential PET-MAD (12 atoms): 60 s on 8 vCPUs (AMD EPYC).", "HSE06 single points in our DFT code, with a search for lower electronic states, 2 runs (215 to 216 atoms): 140 to 264 s each on one H100."]}